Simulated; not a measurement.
{"formula": "Sr2In5Ga3", "space_group": "P-4m2", "property": "orbital make-up of the electronic states", "method": {"name": "r²SCAN, with Löwdin's projections of the states", "program": "our DFT code", "known_error": "In our tests on 61 crystals, our DFT code and VASP agreed within 0.05 eV on a centre and 1 point on a share nine times in ten, but another choice of orbitals often changes a share by 10 to 60% of itself, and typically moves a centre by 0.1 eV, or by 0.3 for an early metal's d and 0.7 for a metal's p."}, "notes": ["Our DFT code projects the states on free atoms' orbitals, made orthogonal by Löwdin's method, and our own script averages over energy, so counts and shares are approximate.", "A shell's centre is the mean energy of the middle 80% of its filled states, over all its element's atoms, and its marks are the means around their 10% and 90% points. Its count includes its share of the bonds, so a formally empty shell has one too.", "Energies are from the Fermi level, and states are counted down to −17 eV. A shell may have gaps between its marks, so its centre is a mean and needn't be a level. Weight in a distant band can pull a mark far out, and the centre too.", "Densities of states are of both spins, and are converged to about 5%, except beside narrow peaks and in dips. Those at the Fermi level are averaged over about 0.1 eV, so beside a steep edge they take in its tail.", "The rest of the states lies in shells that aren't named, such as most elements' outer s, or in no orbital, as between the atoms. Most metals' empty p shells aren't projected on, so their neighbours' counts and shares take in part of that weight.", "The empty d shell of Sr is projected on for the shares, and not for the counts.", "The d shell of Sr is wide enough to take in part of the neighbours' states, so its weight at the Fermi level can be too high.", "These states are calculated without spin–orbit coupling, which would split In 5p."], "structure": {"cell": {"a": 4.75, "c": 11.53}, "sites": [["Sr", "2g", 0, 0.5, 0.2678], ["In", "1a", 0, 0, 0], ["In", "1b", 0.5, 0.5, 0], ["In", "1c", 0.5, 0.5, 0.5], ["In", "2g", 0, 0.5, 0.8489], ["Ga", "1d", 0, 0, 0.5], ["Ga", "2g", 0, 0.5, 0.6197]], "relaxed_in": "r²SCAN", "starting_structure": "a calculated one from the Alexandria database"}, "values": {"filled_shells": {"In 5s": {"electrons_per_atom": 1.1, "centre_eV": -5.97, "lower_mark_eV": -9.2, "upper_mark_eV": -2.0}, "In 5p": {"electrons_per_atom": 2.2, "centre_eV": -3.29, "lower_mark_eV": -7.8, "upper_mark_eV": -0.8}, "Ga 4s": {"electrons_per_atom": 1.1, "centre_eV": -6.5, "lower_mark_eV": -9.5, "upper_mark_eV": -2.3}, "Ga 4p": {"electrons_per_atom": 2.3, "centre_eV": -3.19, "lower_mark_eV": -7.5, "upper_mark_eV": -0.8}}, "states_at_the_fermi_level_per_eV_per_atom": 0.21, "mean_states_per_eV_per_atom_in_ranges_from_the_fermi_level": {"−1.5 to 0 eV": 0.33, "−0.3 to 0 eV": 0.2, "0 to 0.3 eV": 0.27, "0 to 1.5 eV": 0.43}, "shares_at_the_fermi_level_percent": {"In 5p": 41, "Ga 4p": 24, "Sr 4d": 14, "In 5s": 13, "Ga 4s": 5, "the rest": 4}, "states_at_the_fermi_level_per_eV_per_atom_of_its_element": {"Sr 4d": 0.14, "In 5s": 0.054, "In 5p": 0.17, "Ga 4s": 0.033, "Ga 4p": 0.17}}, "ground_state": {"method": "r²SCAN", "program": "our DFT code", "energy_above_hull_meV_per_atom": 24, "magnetic_order": "none"}, "notes_on_the_results": {"notes": ["Within 1.5 eV of the Fermi level the density of states, per eV and atom and averaged over about 0.1 eV, is highest (0.66) at +0.85 eV. Within 1.5 eV of the Fermi level it is lowest (0.17) at −0.05 eV."]}, "run_times": {"this_property": ["Our DFT code, r²SCAN single point with density of states, 2 runs (10 atoms, 192 k-points, 1,176-point k-mesh for the density of states): 38 to 41 s each on 16 vCPUs (AMD EPYC).", "Of these, the runs added for the analysis of the shells (methods run: r²SCAN) used 11 vCPU-minutes.", "Of these, the runs added for the analysis of the Fermi level (methods run: r²SCAN) used 10 vCPU-minutes.", "A calculation may also rest on runs that weren't added for it."]}}